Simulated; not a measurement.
{"formula": "CsK2PaF8", "space_group": "I-4m2", "property": "spin–orbit splittings at the band edges", "method": {"name": "r²SCAN with spin–orbit coupling", "program": "dft", "known_error": "In our tests on 11 semiconductors with no atom heavier than tellurium, r²SCAN's split-off energies were typically 5% under the measured ones (in Carrier and Wei, arXiv:cond-mat/0403409), while its gaps are usually too narrow, and its spin splittings have had only one test against measurement (Sakano et al., arXiv:1205.3005)."}, "notes": ["The bands, and so the gap, were made self-consistent with spin–orbit coupling, with no atom moved.", "Coordinates of k are in the reciprocal axes of the conventional cell.", "The remaining notes are on the crystal's structure and ground state.", "Few compounds of Pa have been made, so a missing competing phase is likelier than usual.", "Where empty 5f levels set the gap, that in r²SCAN can be far narrower than a hybrid functional's, and we haven't tested it against measurement.", "With spin–orbit coupling a gap in r²SCAN is usually too narrow, so it needn't be nearer the real one than the gap without."], "structure": {"cell": {"a": 6.012, "c": 12.647}, "sites": [["Cs", "2a", 0, 0, 0], ["K", "2b", 0, 0, 0.5], ["K", "2c", 0, 0.5, 0.25], ["Pa", "2d", 0, 0.5, 0.75], ["F", "16j", 0.2081, 0.2815, 0.6491]], "relaxed_in": "r²SCAN", "starting_structure": "a calculated one from the Alexandria database"}, "values": {"r²SCAN_gap_without_the_coupling_eV": 5.02, "r²SCAN_gap_with_the_coupling_eV": 4.78, "valence_top_at": "near k = (0.44, 0, 0)", "conduction_bottom_at": "zone-boundary point k = (0.5, 0, 0.5)", "valence_spin_splitting_meV": 6, "conduction_spin_splitting_meV": 0, "conduction_spin_splitting_coefficient_α_eV_Å": "under 0.05"}, "ground_state": {"method": "r²SCAN", "program": "dft", "energy_above_hull_meV_per_atom": 27, "magnetic_order": "none"}, "notes_on_the_results": {"notes": ["Without the coupling, neither edge is a threefold level that lies clear of the other bands, so no split-off energy is given.", "Spins at the valence edge: the band's two branches lie 6.2 meV apart. The edge is a valley away from the k-points at which time reversal makes them meet, so it has no linear coefficient.", "Spins at the conduction edge: the band's two branches lie within 1 meV of each other. Near the zone-boundary point k = (0.5, 0, 0.5) they have no splitting that is linear in k, or one with a coefficient under 0.05 eV Å. The fit gives about 0.007, which is too small to be resolved here."]}, "run_times": {"this_property": ["r²SCAN+SOC single point with band energies (12 atoms, 36 k-points, with a search for the band edges over many further k-points): 30 s on 16 vCPUs (Intel Xeon)."]}}